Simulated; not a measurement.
{"material": "amorphous In₆₈Sn₃₂ oxide", "nominal_atomic_percent": {"In": 25.56, "O": 62.41, "Sn": 12.03}, "how_its_cells_were_made": "The learned potential PET-MAD-S 1.6 cooled 6 melts of about 100 atoms (starting temperature 3600 to 4000 K) at 79 to 260 K/ps, with its pressure corrected to DFT's, to 45% of their starting temperature, and then to 300 K in a few ps. VASP, in r²SCAN+rVV10 without spin, then relaxed each glass's atoms and volume at 0 K. Springs kept the hot anions from pairing. So fast a quench leaves more disorder than a real glass has, and the composition may really crystallise or unmix.", "cell": "Number 3 of 6. One cell's values scatter about the glass's.", "atoms_in_the_cell": {"In": 26, "O": 63, "Sn": 12}, "structure": {"method": "A learned potential's quench, last relaxed in r²SCAN+rVV10 by our DFT code.", "cubic_cell_side_angstrom": 10.988, "positions_angstrom": {"In": [[2.77, 1.85, 3.1], [1.09, 4.53, 7.61], [10.28, 6.15, 4.55], [4.14, 2.69, 8.65], [6.43, 5.81, 4.3], [2.66, 4.73, 4.16], [3.29, 0.38, 5.87], [7.43, 0.11, 8.4], [0.45, 9.45, 4.59], [9.22, 3.42, 5.6], [1.93, 7.29, 10.0], [8.09, 5.78, 7.19], [2.06, 4.33, 10.92], [7.21, 3.17, 8.98], [10.24, 2.18, 10.29], [8.68, 0.09, 5.07], [0.85, 7.29, 1.97], [4.56, 5.72, 7.41], [9.87, 5.85, 10.32], [6.54, 8.55, 7.07], [10.12, 9.36, 10.2], [4.75, 7.2, 1.67], [0.28, 3.47, 2.46], [8.0, 2.65, 2.73], [2.38, 0.65, 10.9], [5.96, 10.49, 3.3]], "O": [[5.32, 2.82, 0.34], [3.63, 0.46, 1.78], [2.4, 6.3, 0.77], [8.28, 7.76, 6.26], [3.73, 2.26, 6.56], [6.05, 10.0, 0.88], [10.37, 10.15, 6.41], [9.66, 6.55, 8.33], [8.1, 4.65, 10.22], [3.06, 4.47, 8.17], [3.53, 8.73, 1.02], [2.92, 3.77, 1.85], [2.88, 6.01, 5.82], [6.49, 6.66, 8.26], [8.17, 7.07, 0.3], [0.25, 0.21, 10.65], [0.38, 2.67, 8.42], [2.61, 2.51, 10.09], [6.7, 4.27, 2.85], [6.47, 1.31, 2.35], [0.97, 9.6, 1.85], [9.38, 1.76, 1.29], [0.91, 5.48, 9.47], [4.39, 3.13, 3.86], [7.28, 10.46, 6.43], [1.51, 3.03, 4.2], [5.76, 4.5, 5.95], [10.91, 3.97, 0.39], [9.92, 7.58, 2.97], [4.48, 9.03, 3.57], [8.49, 3.79, 7.52], [7.54, 2.1, 4.86], [7.36, 1.36, 10.11], [9.19, 9.77, 1.03], [6.64, 7.3, 2.75], [2.13, 10.93, 4.15], [0.53, 8.66, 8.56], [5.53, 4.44, 9.07], [9.56, 3.7, 3.5], [2.71, 9.62, 9.81], [5.31, 7.56, 10.57], [7.81, 9.71, 3.53], [8.71, 9.27, 8.72], [10.88, 4.74, 6.01], [4.24, 6.12, 3.47], [3.21, 7.44, 8.34], [5.28, 5.42, 0.78], [10.24, 10.86, 3.67], [0.01, 7.58, 0.03], [5.41, 7.27, 5.82], [1.82, 0.16, 7.45], [3.21, 9.23, 6.12], [9.42, 0.94, 8.72], [5.71, 9.72, 8.57], [10.11, 1.6, 5.76], [2.01, 8.13, 3.69], [0.83, 5.52, 3.16], [6.08, 1.92, 7.66], [0.11, 7.73, 5.73], [4.45, 0.5, 10.14], [1.1, 1.56, 1.73], [5.06, 0.63, 4.83], [8.35, 5.42, 5.09]], "Sn": [[4.75, 9.42, 10.32], [6.55, 6.01, 10.28], [4.97, 3.85, 1.97], [8.25, 8.27, 2.05], [5.94, 0.98, 0.46], [3.66, 7.62, 4.88], [2.32, 9.2, 7.89], [10.92, 0.97, 7.41], [9.89, 8.32, 7.3], [2.84, 9.75, 2.58], [10.57, 0.15, 1.74], [5.61, 2.48, 5.62]]}}, "density": {"method": "The volume that VASP's r²SCAN+rVV10 gave after the learned potential's quench.", "known_error": "It was 4% from the measured density (root mean square) in 45 oxide glasses and dense films.", "g_per_cm3": 6.78}, "thermal_conductivity": {"method": "Calculated by the harmonic theory of Allen and Feldman, in r²SCAN+rVV10 without spin, by our plane-wave PAW DFT code. That relaxed the cell's atoms again at its volume, to 0.003 eV/Å, and found its force constants by perturbation theory, at 500 eV and Γ. They were interpolated to 4×4×4 wavevectors, with the long-ranged forces of the Born charges. A mode's diffusivity sums its couplings to the others by the heat flux, and we gave that sum's delta function a Gaussian's standard deviation of 1 meV, which is four spacings of the lower half of the modes. The modes have Bose–Einstein statistics, and the structure is frozen at every temperature. Anharmonicity, the long free paths of sound waves, any electrons' heat and a film's interfaces are left out.", "known_error": "It usually reads low, and it failed its check on films. For about 55 bulk oxide glasses at room temperature, it gave a median 0.8 of the measured value, and 0.65 to 1.1 for eight in ten. About a quarter of those were measured as diffusivities, which we multiplied by our own heat capacities. For 19 oxide and nitride films the median was 0.8 too, but that range was 0.5 to 1.6, and it predicted the changes between one laboratory's films no better than assuming none. In–Zn and In–Ga–Zn oxides read 0.45 to 0.75, and no oxide of Hf or Zr could be checked. Other temperatures are nearly unchecked, and the cold values can be much lower still, as Si₃N₄'s was at 100 K.", "at_300_k_w_per_m_k": 0.779, "along_x_y_and_z_at_300_k_w_per_m_k": [0.73, 0.832, 0.776], "by_temperature_w_per_m_k": {"100 K": 0.444, "150 K": 0.578, "200 K": 0.671, "250 K": 0.735, "300 K": 0.779, "400 K": 0.833, "500 K": 0.862, "600 K": 0.879}}, "dielectric_response": {"method": "Perturbation theory in r²SCAN+rVV10 by our DFT code, on a shifted 2×2×2 mesh, with the ions' part from the harmonic modes at Γ. One soft mode can dominate that part in a cell.", "known_error": "These weren't themselves checked against measurements. In 356 oxide cells both constants were a median 2% above those of a method in VASP, whose static constant erred by about 25% against measured oxides. That one was 1.6 to 1.8 times too high for five of nine films with much La or Zr, and only 0.4 to 0.6 of the four highest measured constants, those of Nb₂O₅, SrTa₂O₆, LaLuO₃ and a bismuth borate.", "electronic_dielectric_constant": 4.53, "static_dielectric_constant": 16.8, "mean_born_charges_e": {"In": 3.31, "O": -2.13, "Sn": 3.99}}, "notes_on_the_results": {"remarks": ["3 of the 6 melts showed Bragg peaks at first, and ended amorphous only when cooled again, faster."]}, "run_times": ["r²SCAN+rVV10 relaxation, perturbation theory with a field and Allen–Feldman sums in our DFT code (101 atoms): 743 s on 16 vCPUs (AMD EPYC)."]}